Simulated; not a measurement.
{"formula": "C16H15NO3S2", "space_group": "P-1", "property": "point defect", "of": {"defect": "S vacancy", "site_is_one_of": [["S", "2i", 0.0274, 0.7259, 0.9417], ["S", "2i", 0.433, 0.5728, 0.1983]]}, "method": {"name": "r²SCAN+rVV10 supercell at one k-point, searched from several starting structures in PBEsol, corrected for its size, and set against HSE06's band edges", "program": "VASP 6.6.1, with our DFT code for the band edges and the permittivity, and pydefect 0.10.1 for the correction", "known_error": "Seven anion vacancies' levels were 0.6 eV from measured ones on average; formation energies were 0.5 eV off for Schottky and Frenkel pairs, nearly all in halides, and a like calculation of neutral oxygen vacancies was 0.8 eV off."}, "notes": ["Charges from +2 to −2 were calculated, in a supercell of 74 atoms whose images lie 8.6 Å apart. There, at one mean-value k-point, away from Γ, VASP relaxed 15 defect structures with PBEsol, and then, with r²SCAN+rVV10, the best at each charge that the defect held. A relaxation stops, often at its first step in the second functional, once it is predicted to gain under 4 meV more in the first or 8 meV in the second, and that gain is counted. One that runs out of steps may have up to 50 meV left. The size correction (after Kumagai and Oba) uses a static permittivity of 2.7 to 3.9 by axis.", "Only the nearest neighbours are listed, so longer bonds may be left out.", "The remaining notes are on the crystal's structure and ground state.", "In a crystal of molecules, the gap in r²SCAN+rVV10 was typically 35 to 45% narrower than by G₀W₀ in our tests."], "caution": "Some of these results are doubtful; see the notes after them.", "values": {"stable_charges": null, "transition_levels": null, "formation_energy_with_fermi_level_at_valence_band_top_eV": null, "formation_energy_with_fermi_level_in_mid_gap_eV": null}, "structure": {"cell": {"a": 8.601, "b": 9.143, "c": 11.012, "alpha": 105.73, "beta": 92.1, "gamma": 111.53}, "sites": [["C", "2i", 0.0003, 0.1429, 0.1367], ["C", "2i", 0.077, 0.3285, 0.5622], ["C", "2i", 0.0824, 0.3418, 0.6922], ["C", "2i", 0.0838, 0.7071, 0.5193], ["C", "2i", 0.154, 0.9687, 0.852], ["C", "2i", 0.1641, 0.1563, 0.1818], ["C", "2i", 0.2247, 0.3454, 0.5083], ["C", "2i", 0.2303, 0.3688, 0.766], ["C", "2i", 0.2428, 0.8203, 0.9587], ["C", "2i", 0.292, 0.9473, 0.9064], ["C", "2i", 0.3254, 0.2574, 0.1756], ["C", "2i", 0.3409, 0.0897, 0.2846], ["C", "2i", 0.3729, 0.37, 0.5802], ["C", "2i", 0.3746, 0.3807, 0.7087], ["C", "2i", 0.3797, -0.0052, 0.3613], ["C", "2i", 0.439, 0.2148, 0.2423], ["H", "2i", 0.0302, 0.6673, 0.2639], ["H", "2i", 0.0587, 0.6507, 0.5959], ["H", "2i", 0.1484, 0.8405, 0.5656], ["H", "2i", 0.165, 0.0624, 0.8064], ["H", "2i", 0.1698, 0.665, 0.4632], ["H", "2i", 0.2237, 0.3407, 0.4088], ["H", "2i", 0.2329, 0.3802, 0.8669], ["H", "2i", 0.3196, 0.7756, 0.0062], ["H", "2i", 0.323, 0.8621, 0.3128], ["H", "2i", 0.3328, 0.0176, 0.4528], ["H", "2i", 0.4288, 0.361, 0.0362], ["H", "2i", 0.4227, 0.0219, 0.9059], ["H", "2i", 0.4247, 0.7314, 0.7442], ["H", "2i", 0.4867, 0.3813, 0.5378], ["H", "2i", 0.4837, 0.967, 0.6197], ["O", "2i", 0.1734, 0.0529, 0.2481], ["O", "2i", 0.313, 0.5892, 0.2827], ["O", "2i", 0.4665, 0.6643, 0.1068], ["N", "2i", 0.3635, 0.3777, 0.1113], ["S", "2i", 0.0274, 0.7259, 0.9417], ["S", "2i", 0.433, 0.5728, 0.1983]], "relaxed_in": "r²SCAN+rVV10", "starting_structure": "a measured one from the Crystallography Open Database"}, "ground_state": {"method": "r²SCAN+rVV10", "program": "our DFT code", "energy_above_hull_meV_per_atom": 228, "magnetic_order": "none"}, "notes_on_the_results": {"notes": ["The band edges are HSE06's, by our DFT code, 3.3 eV apart. Aligned by the mean electrostatic potential, HSE06's valence-band top lies 0.34 eV below r²SCAN+rVV10's, and its conduction-band bottom 0.35 eV above r²SCAN+rVV10's, whose gap is 2.66 eV with the supercell's settings. Unless it is said below, a deep level stays put while those edges move, so its depth changes by that edge's shift.", "The defect's levels aren't settled, since at a charge of −2 a run didn't finish or didn't settle, and at a charge of +2 the whole cell rearranged.", "The study goes on without counting those runs of the defect, so none of the numbers below is settled. That leaves no calculated state at a charge of +2, though one there may be stable. It may lie far lower, so any formation energy below may be far too high, and any charge beyond those that were calculated is a guess. As the Fermi level rises through the gap, the defect's charge goes from +1 to 0, then −1. (+1/0) lies 0.44 eV above the valence-band top and 2.91 eV below the conduction-band bottom. (0/−1) lies 3.06 eV above the valence-band top and 0.28 eV below the conduction-band bottom. At a charge of +1 the hole has a wide orbital made of the band's own states, so that hole's energy is counted from the valence-band top, and moves with it from r²SCAN to HSE06. At a charge of −1 the electron has a wide orbital made of the band's own states, so that electron's energy is counted from the conduction-band bottom, and moves with it from r²SCAN to HSE06. But one of the defect's orbitals is on the border between those that move with their band edge and those that don't, which leaves its donor level (between 2.57 and 2.91 eV below the conduction-band bottom), its acceptor level (between 2.71 and 3.35 eV above the valence-band top) and its deepest level (between 0.44 and 0.77 eV from the nearer band edge) unsettled.", "At a charge of 0, one H atom nearby moves 2.2 Å, into the empty site, and then has 1 C at 1.08 Å, and two C have formed a bond of 1.57 Å. At a charge of −1, with one unpaired electron and 71% of the atoms' spin on two C, one H atom nearby moves 2.0 Å, into the empty site, and then has 1 C at 1.09 Å, and two C have formed a bond of 1.46 Å. At a charge of +1, with one unpaired electron and 78% of the atoms' spin on three C, one H atom nearby moves 2.5 Å, into the empty site, and then has 1 C at 1.08 Å, and two C have formed a bond of 1.46 Å.", "Formation energy, not settled: 3.47 eV with the Fermi level in mid-gap (3.03 eV at the valence-band top and 3.18 eV at the conduction-band bottom), with a chemical potential, counted from the element at 0 K, of −0.09 eV for S, in equilibrium with elemental C, solid CH₄ from the Materials Project, solid (NH₄)₂S₅ from the Materials Project and solid (NH₄)₂S from OQMD. By these energies the crystal can't form from H₂, N₂ and O₂ at 1000 K and 1 bar (−0.71 eV for H, −1.03 eV for N and −1.10 eV for O), so, of the growths that its competing phases allow, the one that needs the least of those gases is taken, whether or not it is the best. These energies put the crystal 228 meV per atom above its competing phases of other formulas, so it is taken as level with them, which narrows the chemical potentials' range or fixes them.", "At a charge of +1 the defect can capture an electron from the conduction-band bottom, which frees 2.91 eV. Its luminescence isn't settled, since its level (+1/0) turns on whether one of its orbitals moves with a band edge, which is in doubt, so these numbers are only for information. The atoms then move, by 3.8 amu^½ Å in mass-weighted distance, and give 0.89 eV to phonons, so the emission peaks at 2.01 eV. Of that relaxation, 0.08 eV is the correction for the cell's size, mostly for the ions' polarisation beyond it. The motion and its forces are only those within the cell. By the forces that set off that motion, the phonons' mean energy is 59 meV, and so the Huang–Rhys factor is 15. That makes the band 0.54 eV wide at half its height in the cold, and 0.60 eV at 300 K. The two states' parabolas cross 1.1 eV up, which is the classical barrier to capture without light. Any error in HSE06's gap passes into these energies.", "At a charge of +2 and −2 at least one starting structure didn't settle, or rearranged the whole cell, and is left out. It didn't settle on every site, so a lower one may have been missed.", "These further numbers aren't settled. A state at a charge of +2 isn't counted, since the whole cell rearranged. If it is counted, then by r²SCAN+rVV10's own states, at +2, +1, 0, −1 and −2, the uncounted state at a charge of +2 misses being stable by 0.53 eV. A carrier in a wide orbital is counted from its band edge there, and moves with it from r²SCAN to HSE06. The energy of so spread a hole depends on the cell. At its one k-point, the perfect crystal's highest filled level lies 0.05 eV below the valence-band top.", "The remaining notes are on the crystal's structure and ground state.", "Its volume ends 7% smaller than in the measured structure from which it began. The calculation leaves out thermal and zero-point expansion."]}, "run_times": {"this_property": ["Our DFT code, r²SCAN single point, 2 runs (74 atoms): 18 s (18 k-points) and 26 s (60 k-points) on 16 vCPUs.", "Our DFT code, r²SCAN single point with band energies, 4 runs (74 atoms): from 20 s (18 k-points, bands at 15 k-points) to 56 s (18 k-points, bands at 70 k-points) on 16 vCPUs (Intel Xeon), summing to 2.3 min.", "Our DFT code, HSE06 single point with band energies (74 atoms, 12 k-points, bands at 3 k-points): 5.6 min on 32 vCPUs (Intel Xeon).", "Our DFT code, r²SCAN DFPT Γ-point phonons, permittivity and Born charges with their ground state (74 atoms, 24 k-points, further k-points of its own for the field's response): 7.0 min on 16 vCPUs (Intel Xeon).", "pydefect, finite-size charge corrections, 19 runs: 1 to 3 s each on 4 vCPUs (AMD EPYC), summing to 46 s.", "Its runs, timed or not, include those on the perfect crystal, and any on an element, but not those behind its hull of competing phases."]}}